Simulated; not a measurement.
{"material": "amorphous Al₀.₆Zr₀.₄O₁.₇ on Ge", "family": "amorphous insulators on silicon, germanium and other cubic channels", "design": {"channel": "Ge", "host": "Al", "guest": "Zr", "share": 0.4, "nitrogen": 0}, "what": "one periodic stack of amorphous Al₀.₆Zr₀.₄O₁.₇ and Ge(001), with two interfaces", "formula": "Al30Zr20Ge88O101", "method": "A stack is periodic, with two abrupt interfaces on Ge(001), and has no native oxide, interlayer, hydrogen or fixed charge. The insulator has just enough extra anions to take the electrons of the faces' cut bonds. The insulator was melted and quenched between the faces by the learned potential PET-MAD, with every mass set to 25 u, under restraints that keep the channel whole, its back bonds free of anions, the anions apart and the film unpolarised. Then r²SCAN relaxed it for up to about eight steps at one k-point, with the channel's inner planes held, and lined up the two sides by the potentials at their atoms. The insulator's edges are medians over 6 cells of the glass alone, which PET-MAD quenched and r²SCAN relaxed. They are from PBE0 with 1/ε∞ of exact exchange, in one snapshot of PET-MAD's zero-point and 300 K vibrations. The channel's edges are HSE06's at r²SCAN's lattice, with the valence edge raised as spin–orbit coupling raises r²SCAN's. The code is our DFT code, but for the channel's lattice and spin–orbit shift and the glass's ε∞, which are VASP's.", "check_against_measurements": {"summary": "This method failed its check, against internal photoemission from one group on 12 channels and photoemission from seven groups on silicon. Between channels, a change in the insulator's conduction edge over the channel's valence edge was 0.68 eV off (root mean square), where 0.5 was allowed and predicting no change gives 0.70. A change of insulator was 0.69 eV off for electrons, against 0.64, and 0.87 for holes, against 0.92. Without silica, both were about twice as far off as predicting no change. Against internal photoemission, the conduction edges of insulators other than silica lay 0.5 eV too low on silicon, on average, and 0.5 eV too high on germanium. Barriers for holes were 0.7 eV too high on average, and Al₂O₃'s and HfO₂'s on silicon 0.9 to 2.3 eV too high. Nine of the alloy channels weren't compared, SiGe among them. The channel's gap, which the barrier for electrons subtracts, is unchecked, as are the density, the permittivity and the bonds.", "properties": {}}, "caveats": ["The potential feels no long-range field, and it sets where the ions near the interface end up, and so the interface's dipole. Melting eight pairs again in r²SCAN moved their mean barriers by up to 0.7 eV, and the standard errors leave that out.", "A stack has a gap if r²SCAN gives it over 0.3 eV at its one k-point. The others are averaged in, and the mean is unsound if they are the majority.", "By our own rule, a cell is partly crystallised if its cations' strongest Bragg peak is over half a perfect crystal's. Glassy ones have 0.15 to 0.4 of it, and some lie between.", "The hybrid's gaps of these glasses can miss those of real films by about 2 eV either way. Silica's is 9.9 eV against a measured 8.9 (Afanas'ev and Stesmans, 2000)."], "against_photoemission": "This very pair wasn't compared. In the check's Al₂O₃ on Ge, the insulator's conduction edge over the channel's valence edge is 0.58 eV above one group's measured value, and the barrier for holes is 0.48 eV above what follows from that group's gap of the insulator. This design may miss by another amount.", "this_stack": {"electron_barrier_ev": 3.136, "hole_barrier_ev": 2.883, "r2scan_gap_at_one_k_point_ev": 0.358}, "mean_of_all_stacks": {"electron_barrier_ev": 2.967, "hole_barrier_ev": 3.052, "percent_with_a_gap": 90.0}, "partly_crystallised": false, "strongest_bragg_peak_of_the_cations": 0.196, "mean_atom_of_the_channel_faces": {"bonds_to_insulator_anions": 2.062, "bonds_to_insulator_cations": 0.125, "bonds_along_the_face": 0.0, "share_with_under_four_bonds": 0.062}, "largest_force_left_ev_angstrom": 0.043, "quench_ps": 13.8, "structure_from_learned_potential": {"lattice_angstrom": [[11.361, 0.0, 0.0], [0.0, 11.361, 0.0], [0.0, 0.0, 31.641]], "sites_fractional": [["Ge", 0.9855, 0.981, 0.4497], ["Ge", 0.2878, 0.2553, 0.4493], ["Ge", 0.0368, 0.4617, 0.4729], ["Ge", 0.2926, 0.7579, 0.4467], ["Ge", 0.4794, 0.9872, 0.4447], ["Ge", 0.7936, 0.2492, 0.4432], ["Ge", 0.5023, 0.4829, 0.4595], ["Ge", 0.7636, 0.7686, 0.4421], ["Ge", 0.1318, 0.3702, 0.4088], ["Ge", 0.3762, 0.1222, 0.398], ["Ge", 0.1294, 0.8604, 0.4077], ["Ge", 0.3976, 0.6138, 0.4033], ["Ge", 0.6356, 0.3769, 0.4078], ["Ge", 0.8936, 0.1137, 0.3974], ["Ge", 0.6249, 0.8812, 0.4006], ["Ge", 0.8969, 0.6133, 0.4105], ["Ge", 0.0088, 0.2555, 0.3587], ["Ge", 0.2425, 0.9953, 0.3599], ["Ge", 0.9989, 0.7462, 0.3605], ["Ge", 0.2512, 0.5018, 0.3617], ["Ge", 0.5084, 0.2528, 0.3598], ["Ge", 0.7503, 0.0026, 0.357], ["Ge", 0.5032, 0.7507, 0.3579], ["Ge", 0.7567, 0.5069, 0.3617], ["Ge", 0.125, 0.125, 0.3142], ["Ge", 0.375, 0.375, 0.3142], ["Ge", 0.125, 0.625, 0.3142], ["Ge", 0.375, 0.875, 0.3142], ["Ge", 0.625, 0.125, 0.3142], ["Ge", 0.875, 0.375, 0.3142], ["Ge", 0.625, 0.625, 0.3142], ["Ge", 0.875, 0.875, 0.3142], ["Ge", 0.0, 0.0, 0.2693], ["Ge", 0.25, 0.25, 0.2693], ["Ge", 0.0, 0.5, 0.2693], ["Ge", 0.25, 0.75, 0.2693], ["Ge", 0.5, 0.0, 0.2693], ["Ge", 0.75, 0.25, 0.2693], ["Ge", 0.5, 0.5, 0.2693], ["Ge", 0.75, 0.75, 0.2693], ["Ge", 0.125, 0.375, 0.2244], ["Ge", 0.375, 0.125, 0.2244], ["Ge", 0.125, 0.875, 0.2244], ["Ge", 0.375, 0.625, 0.2244], ["Ge", 0.625, 0.375, 0.2244], ["Ge", 0.875, 0.125, 0.2244], ["Ge", 0.625, 0.875, 0.2244], ["Ge", 0.875, 0.625, 0.2244], ["Ge", 0.0, 0.25, 0.1795], ["Ge", 0.25, 0.0, 0.1795], ["Ge", 0.0, 0.75, 0.1795], ["Ge", 0.25, 0.5, 0.1795], ["Ge", 0.5, 0.25, 0.1795], ["Ge", 0.75, 0.0, 0.1795], ["Ge", 0.5, 0.75, 0.1795], ["Ge", 0.75, 0.5, 0.1795], ["Ge", 0.125, 0.125, 0.1346], ["Ge", 0.375, 0.375, 0.1346], ["Ge", 0.125, 0.625, 0.1346], ["Ge", 0.375, 0.875, 0.1346], ["Ge", 0.625, 0.125, 0.1346], ["Ge", 0.875, 0.375, 0.1346], ["Ge", 0.625, 0.625, 0.1346], ["Ge", 0.875, 0.875, 0.1346], ["Ge", 0.0021, 0.0055, 0.0887], ["Ge", 0.2495, 0.25, 0.0894], ["Ge", 0.996, 0.5079, 0.0894], ["Ge", 0.2467, 0.7529, 0.0849], ["Ge", 0.4956, 0.009, 0.0908], ["Ge", 0.7492, 0.2495, 0.0874], ["Ge", 0.4966, 0.506, 0.0863], ["Ge", 0.7476, 0.7509, 0.0906], ["Ge", 0.1296, 0.3842, 0.0476], ["Ge", 0.3755, 0.1301, 0.0434], ["Ge", 0.1242, 0.8917, 0.0395], ["Ge", 0.3732, 0.6293, 0.0364], ["Ge", 0.6227, 0.3762, 0.0422], ["Ge", 0.8823, 0.1293, 0.042], ["Ge", 0.6242, 0.8867, 0.0496], ["Ge", 0.8555, 0.6171, 0.0441], ["Ge", 0.9967, 0.2802, 0.001], ["Ge", 0.2816, 0.9938, 0.9929], ["Ge", 0.9599, 0.7795, 0.0068], ["Ge", 0.2531, 0.4803, 0.9933], ["Ge", 0.4742, 0.2762, 0.9966], ["Ge", 0.7558, 0.9948, 0.0011], ["Ge", 0.4913, 0.7879, 0.0005], ["Ge", 0.7623, 0.4541, 0.989], ["O", 0.1276, 0.1101, 0.8057], ["O", 0.5592, 0.6045, 0.7855], ["O", 0.0748, 0.7468, 0.7029], ["O", 0.9676, 0.2169, 0.5635], ["Al", 0.4013, 0.6285, 0.7498], ["Al", 0.6878, 0.2057, 0.9302], ["Al", 0.7634, 0.5828, 0.5897], ["O", 0.5392, 0.3302, 0.7072], ["O", 0.2925, 0.1642, 0.4943], ["O", 0.9441, 0.8646, 0.8168], ["O", 0.9137, 0.6813, 0.8819], ["Al", 0.8678, 0.2496, 0.5235], ["O", 0.8777, 0.1284, 0.6472], ["Al", 0.4048, 0.7286, 0.6687], ["O", 0.9724, 0.4513, 0.8062], ["O", 0.2535, 0.6839, 0.4921], ["O", 0.2516, 0.2987, 0.8955], ["O", 0.7276, 0.1467, 0.7199], ["Zr", 0.6764, 0.7238, 0.7484], ["O", 0.4315, 0.2709, 0.8503], ["O", 0.9577, 0.375, 0.6544], ["O", 0.0308, 0.724, 0.9622], ["Zr", 0.1012, 0.3687, 0.6951], ["O", 0.5055, 0.7199, 0.7161], ["Zr", 0.4216, 0.1372, 0.5371], ["O", 0.3867, 0.5168, 0.5475], ["O", 0.1694, 0.4985, 0.9454], ["Zr", 0.0204, 0.0198, 0.5568], ["O", 0.3035, 0.5172, 0.8466], ["O", 0.1888, 0.0463, 0.7084], ["O", 0.0293, 0.0681, 0.4918], ["O", 0.6374, 0.9789, 0.6302], ["O", 0.5086, 0.293, 0.5454], ["O", 0.7465, 0.8612, 0.8799], ["O", 0.8391, 0.9066, 0.4698], ["Al", 0.4844, 0.0348, 0.6442], ["O", 0.2668, 0.4081, 0.6086], ["O", 0.6312, 0.5248, 0.5683], ["O", 0.4837, 0.8128, 0.8346], ["O", 0.0318, 0.6593, 0.7845], ["O", 0.4343, 0.88, 0.6619], ["O", 0.5586, 0.7436, 0.5731], ["Al", 0.8315, 0.7765, 0.8386], ["Zr", 0.9982, 0.8277, 0.749], ["Al", 0.3839, 0.3327, 0.7278], ["O", 0.7171, 0.5244, 0.7386], ["O", 0.1701, 0.6095, 0.5688], ["Al", 0.6322, 0.5997, 0.8347], ["O", 0.1499, 0.7799, 0.8715], ["Zr", 0.5958, 0.9343, 0.8453], ["Al", 0.1585, 0.6214, 0.7068], ["O", 0.7595, 0.3132, 0.5537], ["O", 0.7019, 0.805, 0.8042], ["Zr", 0.9312, 0.5672, 0.6494], ["O", 0.6612, 0.8815, 0.717], ["O", 0.8686, 0.2265, 0.8172], ["O", 0.0875, 0.9982, 0.6147], ["Al", 0.8358, 0.2738, 0.8679], ["Al", 1.0, 0.1606, 0.9106], ["Al", 0.9163, 0.5318, 0.8534], ["O", 0.9878, 0.6989, 0.6143], ["Al", 0.5009, 0.9009, 0.7151], ["Zr", 0.0328, 0.2608, 0.8026], ["O", 0.0691, 0.2505, 0.9516], ["O", 0.0661, 0.5084, 0.8758], ["O", 0.8383, 0.864, 0.9775], ["O", 0.5259, 0.0644, 0.4897], ["Al", 0.4916, 0.5935, 0.583], ["O", 0.4593, 0.008, 0.5835], ["O", 0.8467, 0.719, 0.738], ["Zr", 0.1715, 0.542, 0.8054], ["Al", 0.6263, 0.3629, 0.5758], ["O", 0.9069, 0.3993, 0.984], ["O", 0.2818, 0.0741, 0.9455], ["O", 0.1819, 0.4999, 0.7423], ["O", 0.1391, 0.9022, 0.7733], ["O", 0.6745, 0.236, 0.8738], ["Zr", 0.0019, 0.6925, 0.5538], ["O", 0.3841, 0.6385, 0.6228], ["O", 0.2836, 0.9541, 0.8283], ["O", 0.9813, 0.5801, 0.5008], ["O", 0.1304, 0.2226, 0.6497], ["O", 0.5961, 0.0512, 0.7982], ["O", 0.3818, 0.8776, 0.4651], ["O", 0.9803, 0.5169, 0.7106], ["Zr", 0.0862, 0.6637, 0.9083], ["Zr", 0.891, 0.5525, 0.7614], ["Zr", 0.1025, 0.9371, 0.8408], ["O", 0.9234, 0.9607, 0.7049], ["Zr", 0.0528, 0.068, 0.6688], ["O", 0.307, 0.6628, 0.7033], ["O", 0.8526, 0.0122, 0.5561], ["Al", 0.2777, 0.2611, 0.6344], ["O", 0.0188, 0.2822, 0.8752], ["Zr", 0.2571, 0.0469, 0.7651], ["O", 0.7959, 0.6097, 0.8204], ["O", 0.3751, 0.8737, 0.9791], ["Zr", 0.8649, 0.2851, 0.6132], ["O", 0.3952, 0.912, 0.7569], ["O", 0.8807, 0.4816, 0.5924], ["O", 0.6839, 0.078, 0.9634], ["O", 0.5122, 0.2193, 0.9447], ["O", 0.6882, 0.3661, 0.9451], ["Al", 0.6963, 0.4846, 0.9048], ["O", 0.3666, 0.3791, 0.9785], ["O", 0.0498, 0.0303, 0.8904], ["O", 0.0411, 0.8523, 0.5371], ["O", 0.3118, 0.2228, 0.5781], ["O", 0.4951, 0.4116, 0.6127], ["Al", 0.3829, 0.3698, 0.5734], ["O", 0.2849, 0.3347, 0.6869], ["Al", 0.5853, 0.4509, 0.7532], ["O", 0.6, 0.4587, 0.8584], ["O", 0.3833, 0.1968, 0.7558], ["O", 0.8052, 0.6976, 0.5546], ["O", 0.3056, 0.6895, 0.7878], ["Al", 0.3546, 0.8306, 0.8054], ["O", 0.039, 0.2647, 0.7379], ["Zr", 0.7398, 0.7492, 0.9293], ["O", 0.826, 0.4303, 0.8793], ["O", 0.9082, 0.3329, 0.4771], ["O", 0.398, 0.362, 0.4578], ["Al", 0.6749, 0.7495, 0.5327], ["O", 0.7568, 0.5716, 0.9514], ["O", 0.4355, 0.1902, 0.6434], ["Al", 0.2387, 0.5568, 0.6157], ["O", 0.4258, 0.4729, 0.7478], ["O", 0.6601, 0.9069, 0.5349], ["Al", 0.2471, 0.5601, 0.5236], ["Al", 0.5412, 0.3061, 0.6522], ["O", 0.1399, 0.5467, 0.6576], ["O", 0.6021, 0.3233, 0.786], ["O", 0.6678, 0.7101, 0.4802], ["Al", 0.768, 0.9986, 0.5114], ["O", 0.764, 0.6167, 0.6436], ["O", 0.193, 0.3552, 0.8099], ["Zr", 0.3875, 0.1552, 0.9038], ["Zr", 0.5758, 0.1602, 0.7516], ["Al", 0.3059, 0.3649, 0.8488], ["O", 0.4962, 0.0363, 0.884], ["O", 0.5206, 0.0531, 0.7006], ["Al", 0.1181, 0.3725, 0.9089], ["O", 0.8476, 0.1874, 0.9165], ["O", 0.6606, 0.6406, 0.8873], ["O", 0.1739, 0.4392, 0.4997], ["O", 0.7783, 0.1494, 0.4906], ["Zr", 0.7619, 0.0184, 0.6833], ["Al", 0.5793, 0.9068, 0.5838], ["O", 0.5917, 0.7768, 0.9579], ["O", 0.6791, 0.2958, 0.6264], ["Al", 0.5774, 0.3139, 0.8411]]}, "structure_after_r2scan": {"lattice_angstrom": [[11.361, 0.0, 0.0], [0.0, 11.361, 0.0], [0.0, 0.0, 31.641]], "sites_fractional": [["Ge", 0.9651, 0.9795, 0.4516], ["Ge", 0.2858, 0.2528, 0.4507], ["Ge", 0.0196, 0.4301, 0.4792], ["Ge", 0.2834, 0.7503, 0.4491], ["Ge", 0.4776, 0.9725, 0.4468], ["Ge", 0.7843, 0.2572, 0.4427], ["Ge", 0.4943, 0.483, 0.465], ["Ge", 0.7539, 0.7684, 0.443], ["Ge", 0.1225, 0.3701, 0.4099], ["Ge", 0.3802, 0.1187, 0.3998], ["Ge", 0.1213, 0.8617, 0.4111], ["Ge", 0.3935, 0.6105, 0.4057], ["Ge", 0.6272, 0.3852, 0.4094], ["Ge", 0.8866, 0.119, 0.3986], ["Ge", 0.618, 0.875, 0.3979], ["Ge", 0.885, 0.621, 0.4078], ["Ge", 0.0077, 0.2529, 0.3585], ["Ge", 0.2419, 0.9942, 0.3614], ["Ge", 0.0007, 0.7465, 0.3608], ["Ge", 0.2494, 0.5005, 0.3624], ["Ge", 0.5098, 0.2531, 0.3607], ["Ge", 0.7488, 0.0014, 0.3576], ["Ge", 0.4953, 0.7429, 0.3575], ["Ge", 0.7528, 0.5021, 0.3614], ["Ge", 0.125, 0.125, 0.3142], ["Ge", 0.375, 0.375, 0.3142], ["Ge", 0.125, 0.625, 0.3142], ["Ge", 0.375, 0.875, 0.3142], ["Ge", 0.625, 0.125, 0.3142], ["Ge", 0.875, 0.375, 0.3142], ["Ge", 0.625, 0.625, 0.3142], ["Ge", 0.875, 0.875, 0.3142], ["Ge", 0.0, 0.0, 0.2693], ["Ge", 0.25, 0.25, 0.2693], ["Ge", 0.0, 0.5, 0.2693], ["Ge", 0.25, 0.75, 0.2693], ["Ge", 0.5, 0.0, 0.2693], ["Ge", 0.75, 0.25, 0.2693], ["Ge", 0.5, 0.5, 0.2693], ["Ge", 0.75, 0.75, 0.2693], ["Ge", 0.125, 0.375, 0.2244], ["Ge", 0.375, 0.125, 0.2244], ["Ge", 0.125, 0.875, 0.2244], ["Ge", 0.375, 0.625, 0.2244], ["Ge", 0.625, 0.375, 0.2244], ["Ge", 0.875, 0.125, 0.2244], ["Ge", 0.625, 0.875, 0.2244], ["Ge", 0.875, 0.625, 0.2244], ["Ge", 0.0, 0.25, 0.1795], ["Ge", 0.25, 0.0, 0.1795], ["Ge", 0.0, 0.75, 0.1795], ["Ge", 0.25, 0.5, 0.1795], ["Ge", 0.5, 0.25, 0.1795], ["Ge", 0.75, 0.0, 0.1795], ["Ge", 0.5, 0.75, 0.1795], ["Ge", 0.75, 0.5, 0.1795], ["Ge", 0.125, 0.125, 0.1346], ["Ge", 0.375, 0.375, 0.1346], ["Ge", 0.125, 0.625, 0.1346], ["Ge", 0.375, 0.875, 0.1346], ["Ge", 0.625, 0.125, 0.1346], ["Ge", 0.875, 0.375, 0.1346], ["Ge", 0.625, 0.625, 0.1346], ["Ge", 0.875, 0.875, 0.1346], ["Ge", 0.0031, 0.0028, 0.0898], ["Ge", 0.2497, 0.2485, 0.0906], ["Ge", 0.9954, 0.5072, 0.0897], ["Ge", 0.2464, 0.7503, 0.0859], ["Ge", 0.4973, 0.0061, 0.0918], ["Ge", 0.749, 0.2468, 0.0886], ["Ge", 0.4954, 0.5039, 0.0872], ["Ge", 0.7496, 0.7473, 0.0912], ["Ge", 0.124, 0.3764, 0.0487], ["Ge", 0.3718, 0.1232, 0.0453], ["Ge", 0.1195, 0.8836, 0.0408], ["Ge", 0.3684, 0.6227, 0.0371], ["Ge", 0.6172, 0.3689, 0.0441], ["Ge", 0.8775, 0.1207, 0.0435], ["Ge", 0.6219, 0.8784, 0.0512], ["Ge", 0.8516, 0.6104, 0.0439], ["Ge", 0.9888, 0.2705, 0.0036], ["Ge", 0.2765, 0.9849, 0.9969], ["Ge", 0.9565, 0.7708, 0.0078], ["Ge", 0.2481, 0.4697, 0.9954], ["Ge", 0.4685, 0.267, 0.999], ["Ge", 0.7514, 0.9846, 0.0034], ["Ge", 0.4883, 0.78, 0.0031], ["Ge", 0.754, 0.4433, 0.991], ["O", 0.1113, 0.0845, 0.8071], ["O", 0.5421, 0.5762, 0.7867], ["O", 0.0529, 0.7199, 0.704], ["O", 0.9492, 0.2011, 0.5676], ["Al", 0.3825, 0.6003, 0.75], ["Al", 0.6761, 0.1933, 0.9332], ["Al", 0.7375, 0.5574, 0.5952], ["O", 0.5213, 0.2958, 0.7105], ["O", 0.2975, 0.1488, 0.4927], ["O", 0.9241, 0.8412, 0.8179], ["O", 0.9016, 0.6623, 0.8849], ["Al", 0.8364, 0.2083, 0.5273], ["O", 0.8571, 0.1001, 0.6495], ["Al", 0.3852, 0.7027, 0.6703], ["O", 0.9635, 0.4287, 0.8097], ["O", 0.243, 0.6652, 0.4927], ["O", 0.2384, 0.2807, 0.899], ["O", 0.7141, 0.1181, 0.7258], ["Zr", 0.6577, 0.6908, 0.7491], ["O", 0.4195, 0.258, 0.8544], ["O", 0.9393, 0.3486, 0.6581], ["O", 0.0281, 0.7169, 0.963], ["Zr", 0.0856, 0.3432, 0.6968], ["O", 0.4881, 0.6889, 0.7162], ["Zr", 0.4064, 0.1143, 0.5402], ["O", 0.3665, 0.4958, 0.5501], ["O", 0.161, 0.4833, 0.9481], ["Zr", 0.9769, 0.0045, 0.5578], ["O", 0.281, 0.4995, 0.8513], ["O", 0.1658, 0.016, 0.7098], ["O", 0.0172, 0.0516, 0.4964], ["O", 0.6201, 0.9486, 0.6335], ["O", 0.4902, 0.2688, 0.5462], ["O", 0.734, 0.8439, 0.8812], ["O", 0.8119, 0.9101, 0.4684], ["Al", 0.467, 0.004, 0.6471], ["O", 0.2434, 0.3809, 0.609], ["O", 0.6041, 0.4978, 0.5764], ["O", 0.461, 0.7863, 0.8399], ["O", 0.0192, 0.6348, 0.7864], ["O", 0.4144, 0.8545, 0.6651], ["O", 0.541, 0.7224, 0.5725], ["Al", 0.8165, 0.7505, 0.8411], ["Zr", 0.98, 0.8036, 0.7503], ["Al", 0.3668, 0.3035, 0.73], ["O", 0.7023, 0.4965, 0.7414], ["O", 0.1511, 0.591, 0.5697], ["Al", 0.6193, 0.5962, 0.8358], ["O", 0.1361, 0.7576, 0.8713], ["Zr", 0.5747, 0.9081, 0.8497], ["Al", 0.1384, 0.5959, 0.7082], ["O", 0.7363, 0.2885, 0.5573], ["O", 0.6735, 0.7555, 0.8106], ["Zr", 0.9123, 0.5409, 0.6529], ["O", 0.6444, 0.8512, 0.7212], ["O", 0.8558, 0.2045, 0.8203], ["O", 0.058, 0.9763, 0.6128], ["Al", 0.8231, 0.2548, 0.8706], ["Al", 0.9878, 0.1409, 0.9131], ["Al", 0.9047, 0.51, 0.8567], ["O", 0.9671, 0.6706, 0.616], ["Al", 0.4853, 0.8735, 0.7179], ["Zr", 0.0205, 0.2374, 0.8055], ["O", 0.0559, 0.2355, 0.9539], ["O", 0.0492, 0.4863, 0.8808], ["O", 0.8336, 0.8548, 0.9795], ["O", 0.5454, 0.032, 0.4939], ["Al", 0.4694, 0.5806, 0.5822], ["O", 0.4462, 0.9819, 0.5853], ["O", 0.8293, 0.6926, 0.7431], ["Zr", 0.1571, 0.5193, 0.8064], ["Al", 0.6032, 0.3344, 0.5806], ["O", 0.8984, 0.3876, 0.986], ["O", 0.2693, 0.0642, 0.9495], ["O", 0.1676, 0.4752, 0.7437], ["O", 0.121, 0.8746, 0.7754], ["O", 0.6611, 0.2221, 0.877], ["Zr", 0.9756, 0.6684, 0.5558], ["O", 0.3649, 0.6141, 0.624], ["O", 0.2659, 0.9294, 0.829], ["O", 0.9672, 0.5583, 0.5023], ["O", 0.1137, 0.1947, 0.652], ["O", 0.5772, 0.0183, 0.801], ["O", 0.3769, 0.8685, 0.4689], ["O", 0.9653, 0.4931, 0.7135], ["Zr", 0.0775, 0.6444, 0.9102], ["Zr", 0.8767, 0.526, 0.765], ["Zr", 0.0849, 0.915, 0.8422], ["O", 0.9048, 0.9344, 0.707], ["Zr", 0.0325, 0.0409, 0.669], ["O", 0.2864, 0.6393, 0.7047], ["O", 0.8076, 0.0494, 0.5451], ["Al", 0.2606, 0.2342, 0.6365], ["O", 0.0079, 0.261, 0.8774], ["Zr", 0.2396, 0.0185, 0.7661], ["O", 0.7894, 0.5828, 0.8237], ["O", 0.3739, 0.8691, 0.9827], ["Zr", 0.8445, 0.2625, 0.6156], ["O", 0.3787, 0.8826, 0.759], ["O", 0.8531, 0.4547, 0.5978], ["O", 0.6731, 0.0682, 0.9675], ["O", 0.5022, 0.2055, 0.9474], ["O", 0.6768, 0.3538, 0.9482], ["Al", 0.6847, 0.4716, 0.9063], ["O", 0.3629, 0.3709, 0.9809], ["O", 0.0351, 0.0092, 0.8926], ["O", 0.9804, 0.8351, 0.5404], ["O", 0.2978, 0.1941, 0.58], ["O", 0.4694, 0.3671, 0.6164], ["Al", 0.3627, 0.3461, 0.5748], ["O", 0.2693, 0.3087, 0.6885], ["Al", 0.5686, 0.4264, 0.7568], ["O", 0.5887, 0.4482, 0.86], ["O", 0.3658, 0.1672, 0.758], ["O", 0.7827, 0.6628, 0.5576], ["O", 0.2907, 0.6617, 0.7892], ["Al", 0.3367, 0.8032, 0.8078], ["O", 0.0268, 0.2436, 0.7412], ["Zr", 0.7352, 0.7348, 0.9315], ["O", 0.8139, 0.4097, 0.8826], ["O", 0.8982, 0.3136, 0.4834], ["O", 0.3849, 0.365, 0.4632], ["Al", 0.6639, 0.7309, 0.5337], ["O", 0.7491, 0.5583, 0.9526], ["O", 0.4115, 0.1539, 0.6476], ["Al", 0.2173, 0.5308, 0.616], ["O", 0.4094, 0.4452, 0.7489], ["O", 0.6593, 0.8842, 0.5407], ["Al", 0.2289, 0.5416, 0.5246], ["Al", 0.5199, 0.2684, 0.6557], ["O", 0.1211, 0.5213, 0.6588], ["O", 0.5854, 0.2988, 0.7894], ["O", 0.6601, 0.7042, 0.4802], ["Al", 0.7076, 0.0021, 0.5056], ["O", 0.746, 0.5975, 0.6485], ["O", 0.1825, 0.3326, 0.8123], ["Zr", 0.3765, 0.1408, 0.9072], ["Zr", 0.5603, 0.1338, 0.7556], ["Al", 0.2913, 0.3473, 0.8523], ["O", 0.481, 0.0173, 0.887], ["O", 0.5118, 0.0246, 0.7034], ["Al", 0.1046, 0.3541, 0.9121], ["O", 0.8353, 0.1696, 0.9192], ["O", 0.6522, 0.6279, 0.8894], ["O", 0.1579, 0.4133, 0.5049], ["O", 0.7445, 0.153, 0.4829], ["Zr", 0.7426, 0.9928, 0.687], ["Al", 0.5672, 0.8832, 0.5857], ["O", 0.5876, 0.766, 0.9603], ["O", 0.6586, 0.2632, 0.6305], ["Al", 0.5645, 0.3022, 0.8447]]}, "definitions": "The barrier for holes is the channel's valence edge less the insulator's, and that for electrons is the insulator's conduction edge less the channel's. By our own rule, the glass's valence edge passes over one filled level for every 20 anions, which in oxides usually puts it 0.2 to 0.7 eV under the highest, and with nitrogen can put it further. Its conduction edge passes over up to as many empty levels that are spread over fewer than ten atoms.", "run_times": ["r²SCAN and HSE06 on the channel's crystal in our DFT code (8 atoms): 44 s on 16 vCPUs (Intel Xeon).", "melt, quench and vibrations of the glass with PET-MAD, 6 runs (108 atoms): 985 to 3,198 s each on 4 vCPUs (AMD EPYC, Intel Xeon).", "r²SCAN relaxation of the glass in our DFT code, 6 runs (108 atoms): 69 to 282 s each on 16 vCPUs (AMD EPYC, Intel Xeon).", "levels of the glass in our DFT code, once with HSE06 and twice with dielectric-dependent PBE0, 6 runs (108 atoms): 236 to 320 s each on 16 vCPUs (AMD EPYC).", "melt and quench of the insulator on the channel with PET-MAD, 10 runs (239 atoms): 678 to 1,174 s each on 16 vCPUs (AMD EPYC, Intel Xeon).", "r²SCAN relaxation of the stack in our DFT code, 10 runs (239 atoms): 164 to 613 s each on 16 vCPUs (AMD EPYC, Intel Xeon)."]}